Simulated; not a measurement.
{"film": "amorphous In–Ga–Zn oxide (In:Ga:Zn = 2:1:2)", "defect": "one added H", "method": "Plane-wave PAW DFT in VASP 6.6.1, with the potentials In_d, Ga_d_GW, Zn, O and H, at 450 eV, in a periodic amorphous cell of about 72 metal atoms, made self-consistent at the one k-point (¼, ¼, ¼). Each run begins with a rough one in PBEsol, which in a charged cell gives a BRMIX warning, as it starts from neutral atoms. Every run is a single point at a structure that r²SCAN relaxed in our DFT code, in a cell that a learned potential had quenched. A defect's structure is a minimum from a search about one site. It needn't be the lowest there, nor its charge the stable one. The cell has one defect for about 100 O, and a uniform background cancels any charge. Its O are matched to the perfect film's by the least movement, which also names any vacant site, and a distance from the defect is from the nearest of that site and its H. r²SCAN and LAK are meta-GGAs, and HSE06 is a screened hybrid. A quadrupole coupling, as NMR sees it, is C_Q = eQV_zz/h, where V_zz is the largest principal value in size of the electric field gradient at the nucleus, with the atoms at rest and no spin. η is that tensor's asymmetry, from 0 to 1, and near 1 the sign of C_Q means little. Q is 2.85783 for ²H, −25.58 for ¹⁷O, 772 for ¹¹⁵In, 107 for ⁷¹Ga and 122 for ⁶⁷Zn, in mb (Pyykkö, Mol. Phys. 116, 1328, 2018), the last good to 8%. The cores are frozen, so their polarisation is left out. The atoms described are any H, any hydroxyl's O, the nearest metal to any H on metal and, where electrons are trapped, the nearby metal or pair of metals whose spheres gain most s electrons in r²SCAN. Beside an H, those must also match the metals that hold the electrons in our DFT code. If that leaves no O or no metal, the most changed one is added, which is that within 4 Å whose 1s level the defect moves most, up or down. In, Ga and Zn count as bonded to O within 2.65, 2.35 and 2.5 Å, and to H within 2.45, 2.2 and 2.25, and H to O within 1.3.", "film's_making": "The film is modelled by 7 cubic, periodic and stoichiometric cells of 161 atoms, with no surface and no hydrogen of their own. A learned potential cooled each from a melt, at 10 K/ps from 1,900 to 700 K, at no pressure. 1 more of this film's cells was dropped for beginning to crystallise. r²SCAN relaxed the cells to zero pressure, though a cube keeps a shear stress of about 1 GPa, and aged them: it put a vacancy (neutral, and +2) or a proton at each O, or a hydride beside each metal atom, relaxed, undid that and relaxed again, and kept any form that was over 0.04 eV lower with no O–O or metal–metal bond. A wider search can still find lower ones. A sputtered or ALD film isn't made so, and its structure may differ.", "known_errors": "Against PySCF's r²SCAN with all electrons in 11 small molecules, the gradients at In, Ga and Zn were on average 10 to 12% too small with the usual potentials, and 2 to 4% with semicore ones, which free the next s and p shells. With either they were about 4% too small at O, and 3% too large at H. In four cells of amorphous InGaZnO₄, semicore potentials raised In's by 10%, Ga's by 9% and Zn's by 4%. No value here is corrected for that. In five defects' cells with the usual potentials, a cutoff of 600 eV or four k-points moved an element's in r²SCAN by under 1% on average. No larger cell was tried, and no second code has repeated a film.", "lab_check": "Against seven measured couplings of Zn, Ga and O in crystalline oxides and hydroxides, r²SCAN's median miss was 20%, which misses our bar of 15%, LAK's 20% and HSE06's 18%. r²SCAN's were 20 to 26% too small at three Ga, 43% at the one Zn, and up to 17% too large at three O. With semicore potentials, which we tried afterwards, its median miss was 18%. We found none at In or H, or in a film.", "series": "Quadrupole couplings: added H atoms in amorphous In–Ga–Zn oxide (In:Ga:Zn = 2:1:2)", "cell": {"name": "cell 2, site 87", "atoms_with_no_defect": "In28 Ga14 Zn28 O91", "side_Å": 12.71, "film's_density_g/cm³": 6.03}, "charge": "+1", "hydrogen_is": "a hydroxyl", "atoms_within_4_Å_of_the_defect_or_described_below,_by_their_numbers_in_this_cell,_xyz_in_Å": "H 161: 0.00 0.00 0.00; O 157: 0.05 0.94 -0.32; O 103: -0.10 -1.56 0.84; Zn 67: 1.80 1.58 0.15; In 2: 0.35 0.47 -2.43; Ga 35: 1.46 -0.95 1.82; Ga 36: -1.30 1.36 1.67; O 140: -0.02 0.31 2.51; Zn 59: -2.23 -1.15 -0.52; O 89: -0.89 -1.28 -2.07; O 94: -2.56 0.59 0.57; O 87: 2.74 -0.04 0.80; Zn 44: -1.24 -1.46 2.50; O 136: 2.23 -0.35 -2.26; In 11: 0.71 -3.30 0.10; Zn 62: -2.85 1.69 -1.19; O 156: -0.85 3.12 1.48; O 115: -1.49 1.40 -2.93; O 114: -2.34 -2.95 0.13; In 22: 3.53 -1.12 -0.79; O 105: 2.05 -2.70 1.88; O 148: -3.47 -0.21 -1.81; O 141: 2.96 2.36 -1.14; O 108: 2.48 -2.95 -0.96", "about_this_form": ["A wider search in r²SCAN has since found a lower form at this site and charge."], "nuclei": [{"nucleus": "²H of atom 161", "is": "a hydroxyl's H", "neighbours_(and_how_many_O_each_metal_has)": "nearest O at 0.990 and 1.77 Å; its O has Zn at 1.92 Å (4 O), In at 2.18 Å (5 O)", "C_Q_MHz": {"r²SCAN": 0.216, "LAK": 0.214, "HSE06": 0.217}, "η": {"r²SCAN": 0.02, "LAK": 0.02, "HSE06": 0.02}}, {"nucleus": "¹⁷O of atom 157", "is": "a hydroxyl's O", "neighbours_(and_how_many_O_each_metal_has)": "Zn at 1.92 Å (4 O), In at 2.18 Å (5 O); H at 0.990 Å", "from_the_defect_Å": 0.99, "in_the_perfect_film": "Ga at 1.86 Å (4 O), Zn at 1.88 Å (4 O), In at 2.10 Å (5 O)", "moved_from_there_Å": 0.49, "in_the_perfect_film_in_r²SCAN": {"C_Q_MHz": 4.3, "η": 0.58}, "C_Q_MHz": {"r²SCAN": -5.06, "LAK": -5.42, "HSE06": -5.04}, "η": {"r²SCAN": 0.27, "LAK": 0.23, "HSE06": 0.31}}, {"nucleus": "⁶⁷Zn of atom 67", "is": "the most changed metal within 4 Å", "neighbours": "O at 1.91, 1.92, 1.95 and 1.98 Å; nearest metal Zn at 2.81 Å", "from_the_defect_Å": 2.4, "in_the_perfect_film": "O at 1.88, 1.92, 1.96 and 1.97 Å; nearest metal Zn at 2.76 Å", "moved_from_there_Å": 0.07, "in_the_perfect_film_in_r²SCAN": {"C_Q_MHz": -15.8, "η": 0.81}, "C_Q_MHz": {"r²SCAN": 16.9, "LAK": 17.1, "HSE06": 17.4}, "η": {"r²SCAN": 0.87, "LAK": 0.86, "HSE06": 0.89}}], "other_atoms_within_4_Å": {"columns": "the atom (and its neighbours), its distance from the defect in Å, C_Q in MHz in the perfect film in r²SCAN, the same here in r²SCAN, LAK and HSE06, and η here in r²SCAN", "rows": ["O 103 (InGaZn) 1.77 2.93 -1.91 -1.76 -2.07 0.94", "In 2 (5 O) 2.50 185 337 335 357 0.33", "Ga 35 (5 O) 2.52 13.1 11.6 11.7 12.0 0.83", "Ga 36 (4 O) 2.52 10.0 23.3 23.9 24.1 0.36", "O 140 (InGa2Zn) 2.53 -3.36 -3.74 -3.59 -3.89 0.19", "Zn 59 (4 O) 2.56 18.3 -20.6 -20.9 -21.4 0.77", "O 89 (In3Zn) 2.59 -2.29 -1.81 -1.70 -1.93 0.95", "O 94 (InGaZn2) 2.69 -1.37 -1.80 -1.71 -1.87 0.10", "O 87 (InGaZn2) 2.85 2.53 -2.62 -2.49 -2.78 0.91", "Zn 44 (4 O) 3.15 30.8 32.8 33.6 33.1 0.46", "O 136 (In3) 3.20 -3.81 -3.93 -3.65 -4.12 0.87", "In 11 (5 O) 3.38 -243 -232 -230 -246 0.71", "Zn 62 (5 O) 3.52 -17.9 -18.9 -19.4 -19.5 0.29", "O 156 (InGa2, was InGa3) 3.56 -2.01 3.95 -3.73 4.14 0.98", "O 115 (In2GaZn) 3.57 -2.41 -2.26 2.12 -2.38 0.92", "O 114 (InGaZn) 3.77 5.01 4.59 4.31 4.79 0.11", "In 22 (5 O) 3.79 104 108 107 113 0.38", "O 105 (In2GaZn) 3.88 -3.97 -3.76 -3.57 -3.95 0.43", "O 148 (In2Zn2) 3.92 -1.90 -1.59 -1.37 -1.83 0.83", "O 141 (InZn3) 3.96 1.79 1.51 1.49 1.55 0.50", "O 108 (In3Ga) 3.97 2.43 2.67 2.41 2.89 0.57"]}, "run_times": ["r²SCAN ground state, with core levels and field gradients, in VASP, 2 runs (161 to 162 atoms): 639 to 784 s each on 16 vCPUs (AMD EPYC).", "LAK ground state, with core levels and field gradients, in VASP (162 atoms): 860 s on 16 vCPUs (Intel Xeon).", "HSE06 ground state, with core levels and field gradients, in VASP (162 atoms): 2,219 s on 16 vCPUs (AMD EPYC)."]}